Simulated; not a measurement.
{"formula": "ScMg5In2", "space_group": "Amm2", "property": "surface energy and work function", "of": {"face": "(0 1 1)", "terminations": ["2 Mg, with MgIn at 0.85 Å beneath it as cut", "ScMg, with MgIn at 0.83 Å beneath it as cut"]}, "method": {"name": "r²SCAN on a slab", "program": "dft", "known_error": "In our r²SCAN tests, work functions were 0.2 eV too low on average and up to 0.7 (37 faces of 16 crystals), and five elements' mean surface energies within 21% of measurement; compounds' are untested."}, "notes": ["The surface stress is rough: in our test on one face of a metal, it went from 0.8 to 1.9 N/m with the mesh and the thickness.", "The cut breaks 15.4 Mg–Mg (3.06 to 3.25 Å), 9.2 Mg–In (3.11 to 3.29 Å), 9.2 Sc–Mg (3.16 to 3.28 Å) and 3.1 Sc–In (3.11 Å) bonds per nm², for the two new faces together.", "The slab's two sides differ, so its energy and stress are their means, and any pair of numbers is in the order of the terminations.", "The slab is bare and stoichiometric. A learned potential (PET-OMat) chose its cut and starting positions, from which r²SCAN relaxed it, with its middle held. A reconstruction may have been missed, and no other thickness was tried."], "values": {"mean_surface_energy_J_per_m2": 0.82, "work_function_eV": [3.65, 3.56], "mean_tensile_surface_stress_averaged_over_directions_N_per_m": 0.9, "outer_atoms_move_out_from_slab_middle_A": [{"Mg": {"least": -0.05, "greatest": 0.06}}, {"Sc": -0.17, "Mg": 0.01}]}, "structure": {"cell": {"a": 5.013, "b": 6.213, "c": 11.36}, "sites": [["Sc", "2a", 0, 0, 0], ["Mg", "2b", 0.5, 0, 0.3535], ["Mg", "4d", 0, 0.2464, 0.2555], ["Mg", "4e", 0.5, 0.2465, 0.1015], ["In", "2a", 0, 0, 0.512], ["In", "2b", 0.5, 0, 0.8481]], "relaxed_in": "r²SCAN", "starting_structure": "a calculated one from the Open Quantum Materials Database", "slab": {"atoms": 24, "thickness_A": 16.4, "surface_cell": {"a": 5.01, "b": 6.47, "gamma": 90.0}}}, "ground_state": {"method": "r²SCAN", "program": "dft", "energy_above_hull_meV_per_atom": 38, "magnetic_order": "none"}, "notes_on_the_results": {"notes": ["Another cut of this face gives 0.79 J/m², as the mean of its two sides."]}, "run_times": {"this_property": ["The learned potential PET-OMat, first guess at the structure, which DFT may not use (8 atoms): 10 s on 4 vCPUs (AMD EPYC).", "The learned potential PET-OMat, screening and relaxations of candidate slabs, 3 runs (at most 112 atoms): from 35 s (1 face) to 2.6 min (12 faces) on 16 vCPUs, summing to 4.4 min.", "r²SCAN relaxation in a fixed cell, 4 runs (24 atoms, cell with vacuum, 4 steps): from 19 s to 54 s (both of those: 48 k-points) on 16 vCPUs, summing to 2.1 min.", "r²SCAN single point, 7 runs: from 16 s to 48 s (both of those: 24 atoms, 99 k-points, cell with vacuum) on 16 vCPUs, summing to 3.8 min.", "Together these used 2.7 vCPU-hours.", "These runs were for 4 cuts of its faces together."]}}